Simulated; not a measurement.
{"formula": "Ca3Mn2Si3O12", "space_group": "I4_1/a", "property": "magnetic ground state among collinear orders", "method": {"name": "r²SCAN+U (U = 1.7 eV on Mn)", "program": "dft", "known_error": "On oxides and halides with a U in our tests, it told rightly whether a magnet has a net moment or is an antiferromagnet in 158 of 184, missed measured ordered moments by 0.3 μB on average, and gave an order to 10 of 11 that really have none. Its competing phases and elements may have used one too. Put on one zero, their energies agreed within 0.13 meV per atom in nine of ten, but about one magnetic run in fifty ended in another state."}, "notes": ["The moments are spins alone, and a site's is that within a sphere whose radius is about 0.4 of its atom's shortest bond.", "A label such as Mn2 counts that element's sites, in the structure's order.", "In our tests on oxides, the gap in r²SCAN with a U missed measured ones by 0.5 eV on average, and was about as often too wide as too narrow.", "With a U, an order of the d orbitals can distort a crystal far more than it really does."], "caution": "Some of these results are doubtful; see the notes after them.", "values": {"magnetic_order": "antiferromagnetic", "kind_of_order_is_decided_in_this_method": true, "net_moment_μB_per_formula_unit": 0.0, "site_moments_μB": {"Mn2": [3.36, -3.36], "Mn1": [3.38, -3.38], "O6": [0.05, -0.05], "O2": [0.04, -0.04]}, "list_of_orders": [{"order": "the ground state's order (spins opposed in none of the Mn1–Mn2 pairs at 5.23 Å, all of the Mn2–Mn2 pairs at 5.23 Å and all of the Mn1–Mn1 pairs at 5.23 Å)", "energy_meV_per_magnetic_atom": -1.5}, {"order": "spins opposed in 1/4 of the Mn1–Mn2 pairs at 5.23 Å, half of the Mn2–Mn2 pairs at 5.23 Å and half of the Mn1–Mn1 pairs at 5.23 Å", "energy_meV_per_magnetic_atom": -0.4}, {"order": "spins opposed in 1/4 of the Mn1–Mn2 pairs at 5.23 Å, half of the Mn2–Mn2 pairs at 5.23 Å and all of the Mn1–Mn1 pairs at 5.23 Å", "energy_meV_per_magnetic_atom": -0.3}, {"order": "parallel spins", "energy_meV_per_magnetic_atom": 0}, {"order": "spins opposed in all of the Mn1–Mn2 pairs at 5.23 Å, none of the Mn2–Mn2 pairs at 5.23 Å and none of the Mn1–Mn1 pairs at 5.23 Å", "energy_meV_per_magnetic_atom": 2.1}]}, "structure": {"origin_choice": 2, "cell": {"a": 12.058, "c": 12.099}, "sites": [["Ca", "8e", 0, 0.25, 0.3726], ["Ca", "16f", 0.1251, 0.0025, 0.7502], ["Mn", "8c", 0, 0, 0], ["Mn", "8d", 0, 0, 0.5], ["Si", "4a", 0, 0.25, 0.125], ["Si", "4b", 0, 0.25, 0.625], ["Si", "16f", 0.1251, 0.4959, 0.7588], ["O", "16f", 0.0377, 0.4478, 0.8534], ["O", "16f", 0.0411, 0.0469, 0.3337], ["O", "16f", 0.0447, 0.1528, 0.0407], ["O", "16f", 0.0501, 0.3434, 0.5386], ["O", "16f", 0.1472, 0.0424, 0.5418], ["O", "16f", 0.1658, 0.4638, 0.0583]], "relaxed_in": "r²SCAN+U (U = 1.7 eV on Mn)", "starting_structure": "a calculated one from the Materials Project"}, "ground_state": {"method": "r²SCAN+U", "program": "dft", "energy_above_hull_meV_per_atom": 5}, "notes_on_the_results": {"notes": ["By their coarse meshes of k-points, the list's energies can be several meV off.", "The crystal's relaxation began in space group Ia-3d with 80 atoms in the primitive cell, and didn't keep that symmetry.", "Spins are opposed in all of the Mn1–Mn1 pairs at 5.23 Å and in none of the Mn1–Mn2 pairs at 5.23 Å.", "This is the lowest state found from 42 collinear starts. The list's distances and energies, per Mn, are from rougher runs with fewer k-points, on the structure relaxed from parallel spins. With the full k-points, and relaxed only where that promised a gain, this state lies 1.5 meV per Mn below parallel spins. Relaxing this order promised next to no gain, so its structure is the one to which the parallel start relaxed. The list leaves out further states, from −0.2 up.", "The electrons with a U may settle in several states, and this is the lowest that a search found in this cell. The orbitals with a U have less symmetry than the starting structure, and the atoms were free to follow. A run that starts from free atoms' orbitals, with high parallel spins, ends instead in a metal. That lies 8 meV per atom above the lowest state that a search of the orbitals finds, with both on a starting guess that a learned potential had relaxed and DFT hadn't."]}}